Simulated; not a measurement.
{"formula": "TbRhIn", "space_group": "P-62m", "property": "relaxed structure and formation energy", "method": {"name": "r²SCAN", "program": "our DFT code", "known_error": "On compounds of trivalent lanthanides with 4f in the core in our tests, it missed measured volumes by 1.5% and five formation enthalpies by 0.1 eV per atom on average. Its competing phases and elements may have used one too. Put on one zero, their energies agreed within 0.13 meV per atom in nine of ten, but about one magnetic run in fifty ended in another state."}, "notes": ["A learned potential took the relaxation's first steps, and DFT finished it. No distortion of lower symmetry was looked for, except any that an order of spins or orbitals brings, so the crystal may be unstable against one.", "The hull is built from a list of measured and predicted phases of these elements, in the same method. Most of those were relaxed by a learned potential and then loosely by DFT, which in a few left the potential's cell as it was.", "The states at the Fermi level are averaged over about 0.1 eV.", "A label such as Rh1 counts that element's sites, in the structure's order.", "The formation energy is relative to hcp Tb (taken without spin, though weak 5d moments would lower it by about 20 meV per atom), fcc Rh and tetragonal In.", "A real form can lie above another if it is made at high pressure or temperature. DFT can also misrank two forms, as r²SCAN puts rutile above anatase, and hcp Co above bcc.", "Tb is calculated as trivalent, with its 4f electrons held in the core, so their moment and levels are left out. Its PAW file is pslibrary's, regenerated with an added f projector that was set by agreement with VASP.", "Holding 4f in the core leaves false steps in formation energy from one lanthanide to the next. The energy above the hull mostly cancels these steps. A frozen 4f shell overstates the lanthanides' contraction. In our r²SCAN tests against measured cells, insulators' volumes were typically 2% too large with Pr or Nd and 1 to 2% too small with Dy to Tm, against 0.5% too large with Y, La or Lu."], "structure": {"cell": {"a": 7.483, "c": 3.921}, "sites": [["Tb", "3f", 0.4074, 0, 0], ["Rh", "1a", 0, 0, 0], ["Rh", "2d", "1/3", "2/3", 0.5], ["In", "3g", 0.7447, 0, 0.5]], "relaxed_in": "r²SCAN", "before_relaxation": {"source": "a measured one from the Crystallography Open Database", "space_group": "P-62m", "cell": {"a": 7.48, "c": 3.904}, "sites": [["Tb", "3f", 0.4072, 0, 0], ["Rh", "1a", 0, 0, 0], ["Rh", "2d", "1/3", "2/3", 0.5], ["In", "3g", 0.7445, 0, 0.5]]}}, "values": {"formation_energy_eV_per_atom": -0.853, "energy_above_hull_meV_per_atom": 6, "band_gap_eV": 0.0, "states_at_fermi_level_per_eV_per_atom": 0.6, "unenhanced_sommerfeld_coefficient_mJ_per_K2_per_mol_of_atoms": 1.41, "density_g_per_cm3": 9.87, "volume_Å3_per_atom": 21.13, "magnetic_order_without_4f_moments": "none", "dimensions_of_bonding": 3, "is_polar": false, "nearest_neighbours_Å": {"Rh–In": 2.74, "Tb–Rh": 3.0}, "neighbours": {"Tb": "5 Rh (4 at 3.00 and 1 at 3.05 Å) and 6 In (2 at 3.20 and 4 at 3.31 Å)", "Rh1": "6 In at 2.74 Å and 3 Tb at 3.05 Å", "Rh2": "3 In at 2.83 Å and 6 Tb at 3.00 Å", "In": "4 Rh (2 at 2.74 and 2 at 2.83 Å), 6 Tb (2 at 3.20 and 4 at 3.31 Å) and 2 In at 3.31 Å"}, "shortest_distances_of_other_pairs_Å": {"Tb–Tb": 3.92, "Rh–Rh": 3.92}, "lowest_mixture_of_other_formulas": [{"formula": "Tb3Rh2In4", "space_group": "P-6", "share_of_atoms": 0.5, "formation_energy_eV_per_atom": -0.803, "structure_is_from": "OQMD"}, {"formula": "Tb2Rh2In", "space_group": "Immm", "share_of_atoms": 0.278, "formation_energy_eV_per_atom": -0.866, "structure_is_from": "Alexandria"}, {"formula": "TbRh2In", "space_group": "Fm-3m", "share_of_atoms": 0.222, "formation_energy_eV_per_atom": -0.83, "structure_is_from": "the Materials Project"}], "energy_above_that_mixture_meV_per_atom": -27}, "measured": ["Measured at an unlisted temperature: a = 7.480 Å and c = 3.904 Å (Lukachuk et al., Intermetallics 11, 581, 2003; COD 1534765). The relaxed volume is 0.5% larger. In the measured cell, the relaxed fractional coordinates put every atom within 0.01 Å of its measured place.", "Measured: volume 21.02 Å³/atom (diffraction)."], "notes_on_the_results": {"notes": ["The crystal lies 6 meV per atom above another structure of this formula, one built by analogy with a form of LuRhIn, in space group Pnma. That structure has a formation energy of −0.859 eV per atom and 21.1 Å³ per atom, and is listed with 12 atoms in its primitive cell. On its own mesh of k-points, that structure's gap is zero in r²SCAN.", "The relaxed crystal is itself among the listed phases, one from the Materials Project, and the Materials Project or the COD lists a sample in its space group.", "No lower state came from starting with parallel or opposed spins."]}, "run_times": {"relaxation_and_ground_state": ["The learned potential PET-OMat, first guess at the structure, which DFT may not use (9 atoms): 7 s on 4 vCPUs (Intel Xeon).", "Our DFT code, r²SCAN single point, 11 runs (9 atoms): from 9 s (225 k-points, light settings) to 24 s (225 k-points, spin-polarised, light settings) on 4 vCPUs (AMD EPYC), summing to 3.4 min.", "Our DFT code, r²SCAN single point, 3 runs (18 atoms, spin-polarised, light settings): from 20 s (5×5×5 k-mesh) to 46 s (180 k-points) on 16 vCPUs (AMD EPYC), summing to 97 s.", "Our DFT code, r²SCAN relaxation (9 atoms, 250 k-points, 4 steps): 18 s on 4 vCPUs (AMD EPYC).", "Our DFT code, r²SCAN relaxation (9 atoms, 637 k-points, 5 steps): 16 s on 16 vCPUs (AMD EPYC).", "Our DFT code, r²SCAN single point with band energies (9 atoms, 270 k-points, bands at 128 k-points): 16 s on 16 vCPUs (AMD EPYC).", "Together these used 50 vCPU-minutes."]}}